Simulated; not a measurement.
{"formula": "NbV2C2", "space_group": "R-3m", "property": "Bader charges", "method": {"name": "r²SCAN, with Bader's analysis of the density", "program": "our DFT code", "known_error": "In our tests on over 100 crystals, our DFT code's and VASP's mean charges of an element differed by 0.01 e in the median, and by about 0.3 e at most, in perchlorates, where our DFT code's match a calculation with all the electrons."}, "notes": ["A Bader charge is not an oxidation state: in a salt it's usually smaller, and in an alloy it also counts how the atoms share the space.", "Our own script averages the atoms' charges, and gives any maximum of the density on a bond between two like atoms of a non-metal or metalloid to those atoms.", "Electrons between the atoms, as in an electride, count as an atom's unless the density has a maximum there."], "values": {"mean_charges_e": {"Nb": 1.68, "V": 0.95, "C": -1.8}, "mean_basin_volumes_Å3": {"Nb": 10.8, "V": 11.4, "C": 11.1}}, "structure": {"cell": {"a": 3.022, "c": 21.097}, "sites": [["Nb", "3a", 0, 0, 0], ["V", "6c", 0, 0, 0.2196], ["C", "6c", 0, 0, 0.3995]], "relaxed_in": "r²SCAN", "starting_structure": "a calculated one from the Alexandria database"}, "ground_state": {"method": "r²SCAN", "program": "our DFT code", "energy_above_hull_meV_per_atom": 63, "magnetic_order": "none"}, "run_times": {"this_property": ["Our DFT code, r²SCAN single point with Bader charges (5 atoms, 2,000 k-points): 10 s on 4 vCPUs (AMD EPYC)."]}}